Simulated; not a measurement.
{"formula": "N2O4", "space_group": "P-1", "property": "effective masses", "method": {"name": "r²SCAN+rVV10 without spin–orbit coupling or phonons, as the bare bands' conductivity masses, averaged over each edge's carriers at 300 K", "program": "The DFT code and BoltzTraP2 26.3.1", "known_error": "We have no test on crystals of molecules or on bands as narrow as its electrons', whose masses depend strongly on the functional, and whose real carriers often hop as small polarons."}, "notes": ["A carrier's mass is the harmonic mean over directions.", "The distance to the next band is the least at one k-point, among the states within 0.1 eV of the edge.", "Coordinates of k are in the reciprocal axes of the conventional cell.", "The remaining notes are on the crystal's structure and ground state.", "In a crystal of molecules, the gap in r²SCAN+rVV10 was typically 35 to 45% narrower than by G₀W₀ in our tests."], "caution": "The crystal's structure or ground state is in some doubt; see the notes after the results.", "values": {"electron_mass_mₑ": 3.1, "electron_masses_by_direction_mₑ": {"at 39° from the normal to the ac plane": 2.1, "at 19° from c": 2.4, "at 41° from b": 16}, "electron_density_of_states_mass_mₑ": 5.7, "effective_density_of_conduction_states_at_300_K_per_cm3": 3.4e+20, "conduction_bottom_at": "near k = (0.13, 0.14, 0.45)", "distance_to_the_next_conduction_band_eV": 0.84, "hole_mass_mₑ": 1.6, "hole_masses_by_direction_mₑ": {"at 25° from the normal to the ab plane": 0.58, "at 21° from a": 6.2, "at 2° from the normal to the ac plane": 36}, "hole_density_of_states_mass_mₑ": 5.8, "effective_density_of_valence_states_at_300_K_per_cm3": 3.5e+20, "valence_top_at": "zone-boundary point k = (0, 0, 0.5)", "distance_to_the_next_valence_band_eV": 1.19}, "structure": {"cell": {"a": 3.908, "b": 3.916, "c": 5.077, "alpha": 98.52, "beta": 78.51, "gamma": 82.38}, "sites": [["N", "2i", 0.1129, 0.0257, 0.3324], ["O", "2i", 0.0422, 0.7478, 0.7517], ["O", "2i", 0.3805, 0.8238, 0.2458]], "relaxed_in": "r²SCAN+rVV10", "starting_structure": "a calculated one from the Alexandria database"}, "ground_state": {"method": "r²SCAN+rVV10", "program": "dft", "energy_above_hull_meV_per_atom": 13, "magnetic_order": "none"}, "notes_on_the_results": {"notes": ["The conduction band comes within 0.02 eV of its bottom at the zone-boundary point k = (0, 0, 0.5) too.", "The remaining notes are on the crystal's structure and ground state.", "The crystal's relaxation moved far from the starting structure.", "The crystal lies 13 meV per atom above another structure of this formula, a measured one (COD 2104473) in space group Im-3."]}, "run_times": {"this_property": ["r²SCAN+rVV10 single point with band energies, 4 runs (6 atoms, 144 k-points): from 2 s (bands at 304 k-points) to 6 s (bands at 320 k-points) on 16 vCPUs (AMD EPYC), summing to 19 s.", "r²SCAN+rVV10 single point with band energies (6 atoms, 144 k-points, bands at 2 k-points): 6 s on 4 vCPUs (Intel Xeon).", "BoltzTraP2, band interpolation and Boltzmann transport (6 atoms, 2 bands, 648 irreducible k-points): 6 s on 4 vCPUs (Intel Xeon).", "Together these used 5.9 vCPU-minutes."]}}